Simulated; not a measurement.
{"formula": "BaV2O6", "space_group": "P-31m", "property": "band gap under pressure", "method": {"name": "r²SCAN, from cells of slightly less and more volume with the shape and atoms relaxed, at 0 K", "program": "dft", "known_error": "In our tests of r²SCAN on nine mostly stiff crystals without moments, the gap's dE/d ln V was on average 1.0 eV from the measured one and its dE/dP 7 meV per GPa, though a soft crystal's error per GPa can be many times that."}, "notes": ["The remaining notes are on the crystal's structure and ground state.", "The gap in r²SCAN is typically 20 to 30% too narrow, by our tests."], "values": {"gap_slope_with_pressure_meV_per_GPa": 17.4, "gap_slope_with_log_volume_eV": -1.48, "least_direct_gap_slope_with_log_volume_eV": -1.02, "hydrostatic_bulk_modulus_GPa": 84.9}, "measured": ["Measured on BaV2O6 (C222): bulk modulus 50 GPa (powder X-ray diffraction in a diamond anvil cell below 4 GPa)."], "structure": {"cell": {"a": 5.025, "c": 5.607}, "sites": [["Ba", "1a", 0, 0, 0], ["V", "2d", "1/3", "2/3", 0.5], ["O", "6k", 0.4213, 0, 0.3037]], "relaxed_in": "r²SCAN", "starting_structure": "a calculated one from the Alexandria database"}, "ground_state": {"method": "r²SCAN", "program": "dft", "energy_above_hull_meV_per_atom": 94, "band_gap_eV": 1.84, "magnetic_order": "none"}, "notes_on_the_results": {"notes": ["With 2% less and more volume (steps of 0.02 in ln V), and the shape and atoms relaxed, the pressure changes by +1.75 and −1.64 GPa, which is a bulk modulus of 84.9 GPa. Each 1% of volume changes a by 0.14% and c by 0.71%.", "The r²SCAN gap changes by +32 meV when squeezed and by −27 meV when stretched, so dE/d ln V is −1.48 eV and dE/dP is 17.4 meV per GPa.", "The least direct gap changes by +20 meV when squeezed and by −21 meV when stretched, so its dE/d ln V is −1.02 eV and its dE/dP is 12.0 meV per GPa.", "The remaining notes are on the crystal's structure and ground state.", "The crystal lies 94 meV per atom above another structure of this formula, one from the Materials Project in space group C222."]}, "run_times": {"this_property": ["r²SCAN relaxation in a fixed cell, 5 runs (9 atoms, 448 k-points): from 6 s (2 steps) to 10 s (4 steps) on 16 vCPUs (AMD EPYC), summing to 40 s.", "r²SCAN single point with band energies, 3 runs (9 atoms, 81 k-points): from 11 s (bands at 41 k-points) to 13 s (bands at 37 k-points) on 4 vCPUs (AMD EPYC), summing to 35 s.", "Together these used 13 vCPU-minutes."]}}